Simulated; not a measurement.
{"material": "amorphous SiO₂/largely crystalline HfO₂ with an oxide layer of 75% Zr and 25% Dy", "family": "dipole layers between amorphous silica and largely crystalline hafnia", "design": {"dopant": "Dy", "codopant": "Zr", "share": 75}, "added_cations_1e14_per_cm2": {"Dy": 1.81, "Zr": 5.44}, "method": "Learned potentials made this structure. NEP89 quenched the two films, and PET-MAD relaxed them, and then, with every mass set to 25 u, melted the middle of the stack at 5000 K, held it at 3200 K for 4.5 ps, cooled it to 1400 K in 9 ps and then to 100 K, and relaxed it. r²SCAN in our DFT code at 500 eV (PAW, Γ point, dipole correction) then relaxed it for up to 12 steps, towards 0.12 eV/Å. Atoms tagged 0 stayed where the potentials put them, and those tagged 2 moved as one body. The undoped stacks' and crystalline oxides' values were calculated beforehand in our DFT code, with the same PAW files. A threshold shift is the vacuum step of a blank, which is the same stack with a layer of HfO₂, less this stack's. The learned potential is poor for open 4f shells, so it melted Y in place of Dy, and only the DFT relaxation tells the two apart. There Dy is trivalent, with its 4f electrons held in the core, so their levels are left out of the gap.", "check_against_measurements": "This method missed its check: for six elements, differences between mean shifts were 0.32 V off, where 0.25 was allowed and predicting no change gives 0.44. That supports a large change's direction, and not its size. The other quantities are unchecked. Measured with Dy alone, in other stacks: about −0.25 V from a 1 nm cap, of which an unknown share reached the interface (Van Elshocht et al., Journal of Vacuum Science and Technology B 27, 209, 2009). No measured shift was compared for Zr.", "limits": "There is no silicon channel, gate metal or fixed charge, and the layer was put at the interface by hand. The potentials have no explicit long-range electrostatics. PET-MAD's energies favour large dipoles more than r²SCAN's do, so it probably exaggerates differences between layers. The slab's free faces can set its gap. The melt's height is fixed by an assumed volume for each oxide, which the added thickness mostly repeats.", "note": "This is one small glass. Its step scatters from glass to glass by 0.6 to 1.2 V, depending on the layer, so only the mean of many is a prediction. A state's shares are as our DFT code divides it among the atoms, and another division would give other shares.", "caution": "Some of these results are doubtful; see the notes after them.", "zero_of_the_shifts": "The blank only adds HfO₂ to HfO₂, which should shift nothing, yet its vacuum step lies 0.26 ± 0.05 V from that of the stack with no layer, for an unknown cause. So the zero of these shifts is unsure by about that much, and those from the blank were mostly more negative than the measured ones. This layer's mean shift is negative from the blank and positive from the stack with no layer, so the calculation doesn't show which way it moves a threshold.", "threshold_shift_of_all_cells_V": {"mean": -0.199, "standard_error": 0.063, "cells": 128, "mean_from_the_stack_with_no_layer": 0.065}, "r2SCAN": {"vacuum_step_hafnia_less_silica_eV": -1.609, "slab_gap_eV": 4.241, "highest_filled_state_shares": {"O": 0.94, "Si": 0.03, "Hf": 0.0, "Zr": 0.01, "Dy": 0.01}, "lowest_empty_state_shares": {"O": 0.37, "Si": 0.01, "Hf": 0.31, "Zr": 0.31, "Dy": 0.01}, "threshold_shift_V": -0.318, "largest_force_left_eV_per_angstrom": 0.216, "dopants": {"Dy": {"effective_coordination_number": 5.8, "oxygen_bond_angstrom": 2.307, "share_of_its_oxygens_on_Si": 0.67, "share_of_its_oxygens_on_Hf": 0.08}, "Zr": {"effective_coordination_number": 4.93, "oxygen_bond_angstrom": 2.067, "share_of_its_oxygens_on_Si": 0.27, "share_of_its_oxygens_on_Hf": 0.54}}, "Si_O_Si_bridges": 43, "oxygens_on_one_Si": 10, "O_O_bonds": 0}, "structure_from_the_learned_potentials": {"cell_angstrom": [10.5, 10.5, 29.0], "elements": "O O O O Si O O Si Si Si O O Si O O O O Si Si O O O O O Si Si O Si O O O O O Si Si Si O Si Si Si Si O O O O O O Si O O O O O O O O O O Si Si Si O O Si O O Si O O O Si O O O O O Hf O O Hf O O O O Hf O O O O O O O Hf O Hf O Hf O O Hf O O Hf Hf Hf Hf O Hf Hf O O Hf O O Hf O O O O O O Hf Hf O Hf O O O O O Hf Hf Hf O O Hf O Hf O O Hf O O O O O Zr O O Zr O O Zr O O O O Dy Dy O O O O O Zr Zr Zr", "tags": "10110100000110001001000101100101011111111000110110010101111011101001000121111222212212211111221112221112111221121212212121112112121222221221122211111111111111111111111", "positions_angstrom": [[1.808, 6.71, 10.52], [8.428, 9.501, 7.324], [1.195, 2.398, 9.595], [0.222, 6.198, 12.853], [6.46, 1.243, 5.847], [8.562, 8.597, 12.143], [7.334, 5.438, 5.564], [0.918, 10.482, 6.362], [5.293, 10.36, 8.092], [8.407, 6.592, 6.023], [3.147, 2.494, 5.93], [8.902, 4.547, 12.423], [7.356, 8.245, 11.165], [2.041, 4.934, 5.901], [6.105, 4.55, 7.814], [6.341, 0.931, 7.44], [4.98, 10.414, 9.662], [0.314, 2.493, 8.174], [7.405, 8.448, 8.019], [1.834, 9.253, 10.164], [0.814, 1.424, 7.084], [8.409, 8.034, 5.192], [5.873, 8.886, 7.631], [4.776, 5.29, 9.962], [0.693, 5.272, 6.768], [5.036, 10.348, 11.273], [5.502, 1.328, 11.821], [3.574, 0.929, 5.976], [9.287, 2.164, 8.567], [5.327, 2.752, 9.582], [3.861, 0.274, 7.451], [3.815, 9.944, 12.172], [2.281, 0.068, 5.464], [0.529, 9.294, 9.158], [2.489, 8.074, 11.157], [10.286, 5.071, 11.823], [3.352, 6.982, 14.702], [0.584, 6.513, 9.494], [9.082, 1.255, 9.883], [7.597, 3.855, 13.007], [1.167, 1.142, 13.858], [7.872, 6.982, 7.515], [10.147, 10.115, 5.413], [5.003, 0.852, 5.178], [6.356, 9.476, 11.598], [10.264, 7.888, 9.324], [0.218, 3.897, 7.433], [6.283, 2.299, 10.798], [1.63, 1.489, 12.325], [9.927, 5.966, 5.997], [1.153, 6.205, 7.996], [6.54, 6.841, 11.292], [7.592, 0.254, 5.187], [2.141, 8.156, 12.742], [3.555, 4.084, 7.941], [7.513, 1.315, 10.285], [4.077, 7.676, 10.91], [6.7, 3.573, 11.68], [0.821, 2.391, 11.215], [6.264, 4.364, 6.182], [4.985, 6.34, 11.173], [9.92, 10.398, 9.616], [10.094, 5.455, 10.235], [4.898, 4.13, 8.855], [9.77, 1.87, 11.227], [6.743, 2.852, 5.733], [3.355, 4.049, 6.316], [0.895, 3.877, 11.814], [0.94, 9.397, 7.566], [4.732, 4.597, 5.627], [8.635, 9.6, 5.715], [7.592, 8.516, 9.595], [4.481, 9.514, 22.007], [8.748, 2.343, 18.323], [0.328, 9.318, 18.444], [3.229, 5.754, 17.925], [9.614, 4.231, 18.265], [7.25, 0.767, 23.767], [1.952, 9.512, 21.801], [0.71, 2.514, 23.389], [7.25, 7.77, 23.778], [5.98, 2.62, 17.885], [7.25, 4.263, 23.773], [4.807, 4.268, 23.815], [7.687, 5.564, 15.949], [4.806, 7.762, 23.818], [4.485, 2.516, 22.002], [3.637, 3.988, 15.12], [7.835, 7.467, 15.751], [8.541, 4.248, 20.113], [2.968, 4.192, 20.131], [5.123, 0.09, 16.407], [5.955, 2.515, 23.396], [9.728, 9.513, 22.01], [4.889, 4.388, 18.165], [5.104, 9.221, 18.8], [7.127, 2.491, 19.626], [4.808, 0.766, 23.818], [7.201, 6.023, 21.818], [5.954, 9.514, 23.399], [10.108, 0.665, 13.876], [5.552, 6.455, 18.879], [9.562, 0.418, 18.598], [0.705, 6.015, 23.392], [2.089, 2.339, 19.459], [2.029, 9.703, 19.496], [10.331, 0.778, 16.734], [3.367, 7.764, 22.287], [5.949, 6.015, 23.399], [7.994, 0.38, 15.4], [3.473, 2.892, 17.88], [8.614, 7.766, 22.3], [1.158, 5.372, 15.632], [7.2, 9.516, 21.814], [7.252, 5.968, 19.735], [4.484, 6.016, 21.999], [10.062, 4.268, 23.82], [2.452, 0.6, 17.918], [2.003, 7.768, 23.765], [5.88, 0.91, 19.737], [9.73, 6.018, 22.006], [2.082, 5.942, 19.633], [6.86, 9.58, 19.737], [3.282, 0.787, 20.156], [3.37, 4.266, 22.284], [6.2, 9.443, 14.161], [7.956, 7.813, 20.148], [1.957, 2.517, 21.801], [8.141, 5.634, 17.94], [2.003, 4.261, 23.758], [4.27, 7.654, 17.819], [3.372, 0.765, 22.284], [8.618, 4.266, 22.299], [10.063, 0.766, 23.818], [9.732, 2.518, 22.006], [0.708, 9.512, 23.391], [2.868, 7.802, 20.036], [8.62, 0.766, 22.296], [2.003, 0.762, 23.755], [6.878, 4.863, 14.1], [1.24, 9.807, 16.517], [1.954, 6.021, 21.805], [10.061, 7.763, 23.822], [7.205, 2.52, 21.812], [5.991, 4.208, 19.85], [0.639, 0.951, 19.817], [4.689, 5.5, 14.552], [2.16, 0.148, 14.731], [8.325, 0.65, 20.223], [1.316, 6.957, 14.282], [7.983, 2.456, 13.742], [4.603, 5.642, 12.581], [9.229, 1.929, 15.37], [9.075, 3.962, 16.169], [5.177, 7.944, 16.148], [0.927, 3.292, 17.993], [0.952, 2.488, 14.843], [3.989, 9.208, 14.191], [7.892, 10.432, 13.151], [5.767, 5.167, 16.46], [2.578, 8.667, 17.551], [7.848, 9.816, 18.005], [0.278, 5.676, 19.094], [0.564, 8.385, 15.383], [1.948, 3.738, 16.149], [6.817, 9.268, 16.063], [4.626, 0.973, 18.029]]}, "structure_after_r2SCAN": {"cell_angstrom": [10.5, 10.5, 29.0], "elements": "O O O O Si O O Si Si Si O O Si O O O O Si Si O O O O O Si Si O Si O O O O O Si Si Si O Si Si Si Si O O O O O O Si O O O O O O O O O O Si Si Si O O Si O O Si O O O Si O O O O O Hf O O Hf O O O O Hf O O O O O O O Hf O Hf O Hf O O Hf O O Hf Hf Hf Hf O Hf Hf O O Hf O O Hf O O O O O O Hf Hf O Hf O O O O O Hf Hf Hf O O Hf O Hf O O Hf O O O O O Zr O O Zr O O Zr O O O O Dy Dy O O O O O Zr Zr Zr", "tags": "10110100000110001001000101100101011111111000110110010101111011101001000121111222212212211111221112221112111221121212212121112112121222221221122211111111111111111111111", "positions_angstrom": [[1.798, 6.672, 10.483], [8.428, 9.501, 7.324], [1.199, 2.406, 9.583], [0.086, 6.289, 12.611], [6.46, 1.243, 5.847], [8.493, 8.646, 12.12], [7.334, 5.438, 5.564], [0.918, 10.482, 6.362], [5.293, 10.36, 8.092], [8.407, 6.592, 6.023], [3.147, 2.494, 5.93], [8.884, 4.474, 12.383], [7.323, 8.217, 11.138], [2.041, 4.934, 5.901], [6.105, 4.55, 7.814], [6.341, 0.931, 7.44], [4.936, 10.464, 9.638], [0.314, 2.493, 8.174], [7.405, 8.448, 8.019], [1.814, 9.227, 10.163], [0.814, 1.424, 7.084], [8.409, 8.034, 5.192], [5.873, 8.886, 7.631], [4.758, 5.254, 9.989], [0.693, 5.272, 6.768], [4.972, 10.333, 11.234], [5.547, 1.278, 11.814], [3.574, 0.929, 5.976], [9.287, 2.164, 8.567], [5.284, 2.714, 9.539], [3.861, 0.274, 7.451], [3.72, 9.98, 12.104], [2.281, 0.068, 5.464], [0.517, 9.278, 9.152], [2.496, 8.031, 11.091], [10.219, 5.038, 11.715], [3.115, 6.917, 14.963], [0.561, 6.494, 9.471], [9.074, 1.24, 9.862], [7.533, 3.811, 12.888], [0.974, 1.055, 13.764], [7.872, 6.982, 7.515], [10.147, 10.115, 5.413], [5.003, 0.852, 5.178], [6.257, 9.408, 11.491], [10.246, 7.875, 9.328], [0.218, 3.897, 7.433], [6.264, 2.241, 10.724], [1.531, 1.455, 12.28], [9.927, 5.966, 5.997], [1.153, 6.205, 7.996], [6.522, 6.806, 11.264], [7.592, 0.254, 5.187], [2.256, 8.007, 12.703], [3.555, 4.084, 7.941], [7.497, 1.245, 10.245], [4.079, 7.709, 10.745], [6.686, 3.556, 11.532], [0.785, 2.41, 11.184], [6.264, 4.364, 6.182], [4.953, 6.379, 11.127], [9.934, 10.398, 9.626], [10.066, 5.38, 10.12], [4.898, 4.13, 8.855], [9.718, 1.943, 11.178], [6.743, 2.852, 5.733], [3.355, 4.049, 6.316], [0.883, 3.895, 11.796], [0.94, 9.397, 7.566], [4.732, 4.597, 5.627], [8.635, 9.6, 5.715], [7.606, 8.493, 9.584], [4.048, 9.137, 21.699], [8.423, 2.025, 17.98], [0.01, 8.989, 18.153], [2.84, 5.309, 17.521], [9.28, 3.97, 18.077], [6.817, 0.391, 23.459], [1.519, 9.136, 21.493], [0.277, 2.138, 23.081], [6.816, 7.393, 23.47], [5.66, 2.191, 17.506], [6.816, 3.886, 23.465], [4.373, 3.892, 23.507], [7.558, 5.44, 15.748], [4.373, 7.386, 23.51], [4.052, 2.14, 21.694], [3.42, 3.987, 15.024], [7.927, 7.321, 15.515], [8.124, 3.887, 19.825], [2.59, 3.824, 19.85], [4.674, -0.397, 16.03], [5.522, 2.138, 23.088], [9.295, 9.137, 21.702], [4.591, 3.98, 17.754], [4.804, 8.786, 18.369], [6.763, 2.098, 19.275], [4.375, 0.39, 23.51], [6.768, 5.646, 21.51], [5.52, 9.137, 23.091], [9.911, 0.595, 13.731], [5.064, 6.063, 18.553], [9.25, 0.085, 18.329], [0.272, 5.638, 23.084], [1.758, 1.977, 19.163], [1.696, 9.308, 19.224], [10.094, 0.514, 16.533], [2.934, 7.388, 21.979], [5.516, 5.639, 23.091], [7.752, 0.255, 15.241], [3.162, 2.507, 17.602], [8.181, 7.39, 21.992], [0.799, 5.269, 15.389], [6.766, 9.139, 21.506], [6.773, 5.611, 19.44], [4.051, 5.64, 21.691], [9.629, 3.892, 23.512], [2.146, 0.255, 17.656], [1.57, 7.391, 23.457], [5.505, 0.522, 19.379], [9.297, 5.641, 21.698], [1.772, 5.586, 19.318], [6.486, 9.203, 19.407], [2.927, 0.395, 19.875], [2.937, 3.889, 21.976], [6.076, 9.258, 13.949], [7.515, 7.439, 19.849], [1.523, 2.14, 21.493], [7.849, 5.429, 17.754], [1.57, 3.885, 23.45], [3.958, 7.255, 17.276], [2.939, 0.388, 21.976], [8.185, 3.89, 21.99], [9.63, 0.389, 23.51], [9.299, 2.142, 21.698], [0.275, 9.136, 23.083], [2.501, 7.426, 19.778], [8.187, 0.389, 21.988], [1.57, 0.386, 23.447], [6.759, 4.834, 13.909], [0.981, 9.577, 16.269], [1.521, 5.644, 21.497], [9.628, 7.386, 23.514], [6.772, 2.144, 21.504], [5.609, 3.798, 19.47], [0.294, 0.617, 19.528], [4.55, 5.5, 14.506], [1.931, -0.008, 14.58], [7.943, 0.305, 19.911], [1.151, 6.857, 14.137], [7.845, 2.401, 13.63], [4.444, 5.831, 12.565], [9.024, 1.79, 15.283], [8.856, 3.833, 15.985], [5.302, 7.384, 15.804], [0.608, 3.055, 17.78], [0.763, 2.364, 14.78], [3.865, 9.152, 14.079], [7.69, 10.492, 12.984], [5.647, 4.824, 16.235], [2.289, 8.329, 17.301], [7.55, 9.464, 17.732], [-0.057, 5.408, 18.867], [0.239, 8.241, 15.093], [1.71, 3.738, 16.017], [6.758, 8.942, 15.765], [4.278, 0.557, 17.673]]}, "notes_on_the_results": {"known_limit": "Where our DFT code holds a lanthanide's 4f shell in the core, it uses pslibrary's PAW files with an added f projector. That projector was set by agreement with VASP, so a repeat in VASP isn't wholly independent. "}, "run_times": ["melt and quench of 2 cells with the learned potential PET-MAD, 64 runs (167 atoms): 2,020 to 5,222 s each on 4 vCPUs (AMD EPYC, Intel Xeon).", "r²SCAN relaxation in our DFT code, 128 runs (167 atoms): 122 to 805 s each on 16 vCPUs (AMD EPYC, Intel Xeon).", "HSE06 single point in our DFT code, 4 runs (167 atoms): 458 to 646 s each on 16 vCPUs (AMD EPYC)."]}